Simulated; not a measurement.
{"formula": "CsRbSnTe3", "space_group": "P-1", "property": "refractive index and optical absorption", "method": {"name": "r²SCAN+rVV10 by independent particles, moved to HSE06's gap, without excitons, local fields, phonons or spin–orbit coupling", "program": "dft", "known_error": "In our tests on 54 crystals with direct gaps over 1.2 eV, it missed the refractive index measured below the gap by 3% on average, while Abbe numbers were about a quarter too high, and absorption near the edge was often only half the measured."}, "notes": ["If p, d or f levels of Te form a band edge, spin–orbit coupling mixes them, which can brighten a weak or forbidden transition, though not one that parity forbids, and can shrink the spread between polarisations.", "The onsets share the error of HSE06's gap. In our tests on 150 semiconductors to which it gave 1 to 4 eV, HSE06 missed the measured gap by 0.3 eV on average, and was up to about 1 eV too narrow in ionic ones.", "Coordinates of k are in the reciprocal axes of the conventional cell.", "The remaining notes are on the crystal's structure and ground state.", "The gap in r²SCAN+rVV10 is typically 20 to 30% too narrow, by our tests.", "With spin–orbit coupling a gap in r²SCAN+rVV10 is usually too narrow, so it needn't be nearer the real one than the gap without."], "caution": "Some of these results are doubtful; see the notes after them.", "values": {"refractive_index_at_long_wavelengths": 2.34, "electronic_permittivity": 5.46, "refractive_index_at_589_nm": 2.78, "refractive_index_at_589_nm_by_polarisation": {"at 33° from a": 2.68, "at 34° from b": 2.73, "at 50° from c": 2.93}, "birefringence_at_long_wavelengths": 0.143, "birefringence_at_589_nm": 0.254, "abbe_number": null, "onset_of_direct_absorption_at_1_per_μm_eV": 1.96, "onset_above_band_gap_eV": 0.18, "onset_of_direct_absorption_at_10_per_μm_eV": 2.33, "direct_absorption_at_589_nm_per_μm": 6.6, "efficiency_of_an_ideal_solar_cell_0.5_μm_thick_by_direct_absorption_percent": 21.3}, "structure": {"cell": {"a": 7.667, "b": 8.375, "c": 9.651, "alpha": 74.46, "beta": 73.39, "gamma": 66.71}, "sites": [["Cs", "2i", 0.1367, 0.4753, 0.1803], ["Rb", "2i", 0.3967, 0.8002, 0.3865], ["Sn", "2i", 0.1437, 0.937, 0.809], ["Te", "2i", 0.1334, 0.1886, 0.5658], ["Te", "2i", 0.2335, 0.0418, 0.0308], ["Te", "2i", 0.3529, 0.5998, 0.7756]], "relaxed_in": "r²SCAN+rVV10", "starting_structure": "a calculated one from the Open Quantum Materials Database"}, "ground_state": {"method": "r²SCAN+rVV10", "program": "dft", "energy_above_hull_meV_per_atom": 14, "magnetic_order": "none"}, "notes_on_the_results": {"notes": ["Every transition is moved up by 0.45 eV, which makes the least direct gap 1.91 eV, as in HSE06. The band gap in HSE06 is 1.78 eV, and without phonons nothing is absorbed between the two.", "The transition across r²SCAN+rVV10's least direct gap, at a point near k = (0.04, 0.44, −0.01), is weak: its Kane energy 2|p|²/m is 0.02 eV, as a mean over polarisations. The first transition at that point whose mean Kane energy is 1 eV or more lies 2.08 eV higher.", "Some polarisation reaches 1 per μm at 1.94 eV, and at 2.07 eV all of them do, a spread of 0.13 eV. The first polarisation lies at 10° from a and the last at 52° from c, 84° apart.", "Up to 9 eV, the mean ε₂, smoothed by 0.1 eV, has peaks of 2.8 at 2.8 eV, 4.0 at 3.6 eV, 9.0 at 5.1 eV and 7.1 at 6.4 eV.", "Light of 589 nm lies above the direct gap, so the index there is the real part of a complex one, which we haven't tested and which can change fast with the wavelength. The mean index doesn't rise from 656 nm to 486, where it is 2.69 and 2.57, so it has no Abbe number.", "Sunlight (AM1.5G) offers 20.2 mA/cm² above the band gap of 1.78 eV, of which a film 500 nm thick on a mirror, with no reflection at its front, absorbs 15.7 by direct transitions. With only the radiative loss of a perfect absorber with that gap, a film's efficiency would be 21.3%.", "Spin–orbit coupling, which is left out, narrows the least direct gap by 0.09 eV, and may move the onsets by as much."]}, "run_times": {"this_property": ["HSE06 single point with band energies (12 atoms, 24 k-points, bands at 7 k-points): 20 s on 32 vCPUs (Intel Xeon).", "r²SCAN+rVV10 single point with independent-particle optics (12 atoms, 48 k-points, 168 bands, k·p interpolation between the k-points): 28 s on 16 vCPUs (AMD EPYC).", "r²SCAN+rVV10 single point with independent-particle optics (12 atoms, 48 k-points, 1 k-point for the optics, 23 empty bands): 28 s on 16 vCPUs (Intel Xeon).", "Together these used 26 vCPU-minutes."]}}